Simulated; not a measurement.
{"property": "formation energy and charge levels of a defect in a 2D semiconductor or insulator", "host": "monolayer WSe₂ (2H) under 4% biaxial tension", "formula": "WSe2", "defect": "Ni on a site of W", "symbol": "Ni_W", "series": ["Atoms on a site of W, in monolayer WSe₂ under 4% biaxial tension, with what is put in changing", "Ni_W in monolayer WSe₂, with the biaxial strain changing"], "method": "Plane-wave PAW DFT in our DFT code, on a free-standing monolayer that repeats only in its plane, with no symmetry and no vibrations. r²SCAN+rVV10 made 115 rough relaxations in a cell of 48 sites at one k-point, from different sites, remade bonds, random moves and net spins, and from the lowest neutral shapes among 120 relaxations in a learned potential. The search had no starts from the learned potential PET-MAD. In 3,051 other cases its starts gave a neutral form over 0.1 eV (4% of a typical gap) below the other first starts' in 1.0%, and such a form of another defect in 2.4%. That test covered only neutral states. r²SCAN+rVV10 relaxed the lowest few at each charge in the main cell of 108 sites at Γ, and HSE06, which has no dispersion here, relaxed the lowest few of those, and each charge's shape at the next. r²SCAN+rVV10 also tried HSE06's lowest. rev-vdW-DF2 relaxed only r²SCAN+rVV10's lowest, or failing that HSE06's. Each of these three functionals has its own lattice, which is strained and held. Forces were brought under 0.025 eV/Å. The charges from −2 to +2 were tried. The screened hybrid is a single point on HSE06's structure. It is r²SCAN with a share of exact exchange that follows the sheet's calculated screening, from 6% at short range to 100% at long range. Spin–orbit coupling is only in the values that name it, which are single points with any moment along the normal. Each listed charge's lowest state in the main cell was tested by our DFT code's search for lower electronic states. A charged cell is corrected to a lone defect by our own form of the dielectric-slab correction (after Komsa and others, Phys. Rev. X 4, 031044), with r²SCAN+rVV10's static polarisabilities and the far atoms' potentials.", "lab_check_and_known_error": "This kind missed its lab check for levels, sites and ionisation energies, and passed it for the type of doping. The levels were measured by tunnelling in Mo and W dichalcogenides on substrates, while these sheets are free, and are themselves uncertain by 0.1 to 0.35 eV. With spin–orbit shifts added, HSE06's one-electron levels missed 21 measured depths by 0.30 eV on average (14% of the gap, against a mark of 10%), mostly by being shallower, and ordered 87% of clearly different pairs rightly. Its charge transition levels missed 12 by 0.29 eV (15%), the screened hybrid's by 0.27 (14%), and both ordered only 55% rightly. HSE06 had the measured type of doping in 24 of 26 cases, and the site, shape or spin in 10 of 14, some of them measured on thicker crystals, and two hosts' ionisation energies missed by 3% on average. Before doubtful measurements were set aside those were 25 of 29, 10 of 15 and, for three hosts, 6%. No formation energy was checked against a measurement. In r²SCAN+rVV10, and mostly in Mo and W dichalcogenides, a cell about twice as large moved formation energies and levels by 0.02 eV on average (under 1% of the mean energy or gap), though a shallow carrier's can move by 0.2. In that functional VASP repeated 49 formation energies to 0.02 eV on average (0.7% of their mean size), and 99 levels to under 0.01 eV (0.3% of the gap). In 59 cases from across this kind, a search with three times the starts found an HSE06 state that was over 0.1 eV lower (4% of a typical gap) at 10 of 195 charges, by up to 0.85 eV, though at none in a Mo or W dichalcogenide.", "definitions": "A defect counts as named while its guests stay near their sites and no other atom leaves its own by most of a bond. Other defects of the same atoms, such as swaps, weren't searched in full. Charge transition levels are thermodynamic, between the lowest shapes and spins found at each charge, and include the weakly screened energy of charging a sheet in vacuum. Of the band gaps, only the screened hybrid's and G₀W₀'s have that energy too, so a level just beyond another method's edge (a negative depth) can be inside a free sheet's gap. The screened hybrid's depths can be a few tenths of an eV too large, as its gap is mostly wider than G₀W₀'s and lacks spin–orbit coupling. A substrate or a dielectric would narrow the gap, and make donors and acceptors shallower. A carrier spreads over the cell if its mean weight on the outer half of the atoms is over 60% of that on all. A charge that is only such a carrier isn't counted, and a method that doesn't hold a charge has no value for its levels. A defect that is positive at mid-gap acts as a donor, and one that is negative as an acceptor, while a neutral one may still be a deep trap. There two charges are given where a level lies within 0.1 eV, and a neutral defect's spread carrier counts as given up. The screening length is 2π times the in-plane polarisability. One-electron levels are Kohn–Sham eigenvalues above that method's valence band, aligned by the far atoms with no charge correction. They're among the ten bands on either side of the last filled one, less those that spread over the cell. Without spin or spin–orbit coupling each holds two electrons. HSE06's solid reservoirs have r²SCAN+rVV10's cells, which are scaled to its own minimum unless they hold layers, chains or molecules. In a limit that is rich in one of the host's elements, the monolayer sets the other's, and no further compound is considered. A method in which the monolayer is unstable against its elements has no such limits. Heights count from the bent sheet, and nearest atoms are in Å from the defect's middle, with z along the normal. Moments are Hirshfeld's. A small v is a vacancy.", "notes": ["The functionals differ over magnetic metals, and HSE06 suits them least, so formation energies from metallic Ni are less sure, though the levels don't rest on that. In HSE06, r²SCAN+rVV10 and rev-vdW-DF2 that metal has 0.9, 0.7 and 0.6 μB, and a cohesion of 3.4, 4.8 and 4.9 eV an atom.", "Ni_W(+1) is counted, in r²SCAN+rVV10 and the runs that start from it, with a net spin of 1 μB and another shape. There: One Ni lies 0.21 Å along the normal and 0.70 Å sideways from a site of W, with 5 Se at 2.35 (×2), 2.37 (×2) and 2.76 Å and 2 W at 2.96 Å. From it, that site's other neighbours are 1 Se at 3.67 Å.", "Ni_W(+1) has another spin within 0.05 eV in HSE06, so its spin is undecided.", "Ni_W(0) has another spin within 0.05 eV in HSE06, so its spin is undecided.", "Ni_W(0) has opposed moments in HSE06, which favours them, so it may be a broken-symmetry stand-in for the true spin state. Its largest moment is 0.5 μB there, and 0.4 in r²SCAN+rVV10.", "Ni_W(-1) has another spin within 0.05 eV in HSE06, so its spin is undecided.", "Ni_W(-1) has opposed moments in HSE06, which favours them, so it may be a broken-symmetry stand-in for the true spin state. Its largest moment is 0.6 μB there, and 0.5 in r²SCAN+rVV10.", "Ni_W(-2) has opposed moments in HSE06, which favours them, so it may be a broken-symmetry stand-in for the true spin state. Its largest moment is 0.6 μB there, and 0.5 in r²SCAN+rVV10.", "In r²SCAN+rVV10 the level to the charge +2 lies well inside the valence band, and isn't listed.", "In HSE06 the charge +1 is stable over less than 0.15 eV, which is within the method's error."], "host_values": {"lattice_constants_Å": {"HSE06": [3.419], "r²SCAN+rVV10": [3.431], "rev-vdW-DF2": [3.437]}, "bonds_in_HSE06_Å": {"W–Se": [2.55]}, "band_gap_eV": {"HSE06": 1.49, "screened hybrid": 1.95, "r²SCAN+rVV10": 1.12, "rev-vdW-DF2": 1.09, "r²SCAN+rVV10 with spin–orbit coupling": 0.96}, "valence_band_from_the_vacuum_eV": {"HSE06": -5.59, "screened hybrid": -5.85, "r²SCAN+rVV10": -5.4, "rev-vdW-DF2": -5.42, "r²SCAN+rVV10 with spin–orbit coupling": -5.26}, "static_screening_length_in_r²SCAN+rVV10_Å": 47.7, "formation_energy_eV_per_formula_unit": {"HSE06": -1.8, "r²SCAN+rVV10": -1.48, "rev-vdW-DF2": -1.35}}, "formation_energy_when_neutral_eV": {"from fcc Ni and bcc W": {"HSE06": 3.04, "r²SCAN+rVV10": 2.82, "rev-vdW-DF2": 2.8}, "on the two limits": "They are lower bounds, since a guest's own compounds with the host's elements may form first, which can raise them by several eV.", "W-rich, with Ni from fcc Ni": {"HSE06": 3.04, "r²SCAN+rVV10": 2.82, "rev-vdW-DF2": 2.8}, "Se-rich, with Ni from fcc Ni": {"HSE06": 1.23, "r²SCAN+rVV10": 1.34, "rev-vdW-DF2": 1.45}}, "charge_with_the_Fermi_level_at_mid_gap": {"HSE06": "0", "screened hybrid": "0", "r²SCAN+rVV10": "0", "rev-vdW-DF2": "0"}, "charges_stable_within_the_gap": {"HSE06": [1, 0, -1], "screened hybrid": [1, 0, -1]}, "charge_transition_levels": [{"transition": "(+1/0)", "caution": "Some of these results are doubtful; see the notes after them.", "from_the_vacuum_eV": {"HSE06": -5.45, "screened hybrid": -5.53, "r²SCAN+rVV10": -5.45, "rev-vdW-DF2": -5.45, "r²SCAN+rVV10 with spin–orbit coupling": -5.39}, "above_the_valence_band_eV": {"HSE06": 0.14, "screened hybrid": 0.32, "r²SCAN+rVV10": -0.05, "rev-vdW-DF2": -0.02, "r²SCAN+rVV10 with spin–orbit coupling": -0.13}, "below_the_conduction_band_eV": {"HSE06": 1.34, "screened hybrid": 1.64, "r²SCAN+rVV10": 1.16, "rev-vdW-DF2": 1.12, "r²SCAN+rVV10 with spin–orbit coupling": 1.09}, "notes_on_the_results": {"caution": ["At the charge +1, r²SCAN+rVV10 has another shape or spin than HSE06, and rev-vdW-DF2 starts from that."]}}, {"transition": "(0/-1)", "from_the_vacuum_eV": {"HSE06": -4.63, "screened hybrid": -4.59, "r²SCAN+rVV10": -4.58, "rev-vdW-DF2": -4.54, "r²SCAN+rVV10 with spin–orbit coupling": -4.55}, "above_the_valence_band_eV": {"HSE06": 0.96, "screened hybrid": 1.26, "r²SCAN+rVV10": 0.83, "rev-vdW-DF2": 0.88, "r²SCAN+rVV10 with spin–orbit coupling": 0.71}, "below_the_conduction_band_eV": {"HSE06": 0.53, "screened hybrid": 0.69, "r²SCAN+rVV10": 0.29, "rev-vdW-DF2": 0.21, "r²SCAN+rVV10 with spin–orbit coupling": 0.25}}, {"transition": "(-1/-2)", "from_the_vacuum_eV": {"HSE06": -3.72, "screened hybrid": -3.73, "r²SCAN+rVV10": -3.74, "rev-vdW-DF2": -3.75, "r²SCAN+rVV10 with spin–orbit coupling": -3.71}, "above_the_valence_band_eV": {"HSE06": 1.87, "screened hybrid": 2.12, "r²SCAN+rVV10": 1.67, "rev-vdW-DF2": 1.67, "r²SCAN+rVV10 with spin–orbit coupling": 1.55}, "below_the_conduction_band_eV": {"HSE06": -0.38, "screened hybrid": -0.17, "r²SCAN+rVV10": -0.55, "rev-vdW-DF2": -0.58, "r²SCAN+rVV10 with spin–orbit coupling": -0.59}}], "agreement_of_the_methods": "HSE06, r²SCAN+rVV10 and rev-vdW-DF2 agree on the sign of the formation energy from the elements, and span 0.24 eV, or 8% of the largest. HSE06, screened hybrid, r²SCAN+rVV10 and rev-vdW-DF2 agree on its charge at mid-gap. From the vacuum, the 4 functionals' (+1/0) levels span 0.08 eV, or 5% of HSE06's gap. From the vacuum, the 4 functionals' (0/-1) levels span 0.09 eV, or 6% of HSE06's gap. From the vacuum, the 4 functionals' (-1/-2) levels span 0.03 eV, or 2% of HSE06's gap.", "states": [{"charge": 1, "method": "HSE06", "net_spin_μB": 3, "structure": "One Ni lies 0.79 Å sideways from a site of W, with 4 Se at 2.35 Å and 2 W at 2.91 Å. From it, that site's other neighbours are 2 Se at 3.17 Å.", "largest_moments_μB": ["W 0.50", "W 0.50", "Se 0.50", "Se 0.50", "W 0.34", "W 0.34", "Ni 0.11"], "Bader_charges_e": ["Ni +0.36"], "one_electron_levels_in_the_gap_eV": {"HSE06": ["0.02: up, filled, 70% on W, 29% on Se", "0.75: up, empty, 60% on W, 28% on Se, 13% on Ni", "0.84: down, empty, 54% on W, 29% on Se, 16% on Ni", "0.90: down, empty, 70% on W, 28% on Se", "1.01: down, empty, 92% on Se, 6% on W", "1.22: down, empty, 70% on W, 28% on Se"], "r²SCAN+rVV10 with spin–orbit coupling": ["0.26: empty", "0.30: empty", "0.41: empty", "0.51: empty", "0.55: empty", "0.80: empty", "0.88: empty", "0.92: empty"]}, "charge_correction_eV": 0.68, "nearest_atoms": ["Ni 0.00 0.00 0.00", "Se 1.75 -0.26 1.55", "Se 1.75 -0.26 -1.55", "Se -1.75 -0.26 1.55", "Se -1.75 -0.26 -1.55", "Se 0.00 2.81 -1.46", "Se 0.00 2.81 1.46", "W 1.82 -2.27 0.00", "W -1.82 -2.27 0.00", "W -3.52 0.77 0.00", "W 3.52 0.77 0.00", "Se 0.00 -3.19 -1.60", "Se 0.00 -3.19 1.60", "W -1.78 3.89 0.00", "W 1.77 3.89 0.00"], "next_states_found": [{"higher_by_eV": {"HSE06": 0.01}, "net_spin_μB": 1, "structure": "One Ni lies 0.17 Å along the normal and 0.72 Å sideways from a site of W, with 5 Se at 2.35 (×4) and 2.88 Å and 2 W at 2.93 and 2.95 Å. From it, that site's other neighbours are 1 Se at 3.64 Å."}, {"higher_by_eV": {"HSE06": 0.03}, "net_spin_μB": 1, "structure": "One Ni lies 0.80 Å sideways from a site of W, with 4 Se at 2.35 Å and 2 W at 2.90 Å. From it, that site's other neighbours are 2 Se at 3.17 Å. Its moments are opposed (a broken-symmetry state), so this isn't a true gap between multiplets."}]}, {"charge": 0, "method": "HSE06", "net_spin_μB": 0, "structure": "One Ni lies 0.19 Å along the normal and 0.72 Å sideways from a site of W, with 5 Se at 2.35 (×4) and 2.80 Å and 2 W at 2.94 Å. From it, that site's other neighbours are 1 Se at 3.64 Å.", "largest_moments_μB": ["W 0.53", "W -0.53", "W -0.28", "W 0.28"], "Bader_charges_e": ["Ni +0.39"], "one_electron_levels_in_the_gap_eV": {"HSE06": ["0.06: up, filled, 81% on Se, 16% on W", "0.18: up, filled, 66% on W, 32% on Se", "1.01: up, empty, 52% on W, 34% on Se, 14% on Ni", "1.20: up, empty, 70% on W, 27% on Se", "0.06: down, filled, 81% on Se, 16% on W", "0.18: down, filled, 66% on W, 32% on Se", "1.01: down, empty, 52% on W, 34% on Se, 14% on Ni", "1.20: down, empty, 70% on W, 27% on Se"], "r²SCAN+rVV10 with spin–orbit coupling": ["0.09 (×2): filled", "0.57 (×2): empty", "0.65 (×2): empty", "0.96: empty"]}, "nearest_atoms": ["Ni 0.00 0.00 0.20", "Se 0.00 2.57 1.31", "Se 1.80 -0.35 1.66", "Se -1.80 -0.35 1.66", "Se 1.67 -0.27 -1.43", "Se -1.67 -0.27 -1.44", "W 1.81 -2.31 0.08", "W -1.81 -2.31 0.08", "Se 0.00 3.01 -1.85", "W -1.70 3.78 -0.14", "W 1.70 3.78 -0.14", "W -3.52 0.71 0.02", "W 3.52 0.71 0.02", "Se 0.00 -3.26 1.67", "Se 0.00 -3.22 -1.53"], "next_states_found": [{"higher_by_eV": {"HSE06": 0.0}, "net_spin_μB": 2, "structure": "One Ni lies 0.19 Å along the normal and 0.70 Å sideways from a site of W, with 5 Se at 2.35 (×4) and 2.81 Å and 2 W at 2.95 Å. From it, that site's other neighbours are 1 Se at 3.63 Å."}, {"higher_by_eV": {"HSE06": 0.01}, "net_spin_μB": 2, "structure": "One Ni lies 0.88 Å sideways from a site of W, with 4 Se at 2.34 Å and 2 W at 2.85 Å. From it, that site's other neighbours are 2 Se at 3.51 Å."}]}, {"charge": -1, "method": "HSE06", "net_spin_μB": 1, "structure": "One Ni lies 0.91 Å sideways from a site of W, with 4 Se at 2.33 Å and 2 W at 2.83 Å. From it, that site's other neighbours are 2 Se at 3.51 Å.", "largest_moments_μB": ["W -0.56", "W 0.54", "Ni 0.30", "W 0.29", "W 0.28", "W 0.27", "W -0.18"], "Bader_charges_e": ["Ni +0.38"], "one_electron_levels_in_the_gap_eV": {"HSE06": ["0.15: up, filled, 91% on Se, 7% on W", "0.31: up, filled, 64% on W, 33% on Se", "0.42: up, filled, 61% on W, 28% on Se, 11% on Ni", "1.28: up, empty, 72% on W, 26% on Se", "0.15: down, filled, 91% on Se, 7% on W", "0.33: down, filled, 66% on W, 32% on Se", "1.24: down, empty, 62% on W, 28% on Se, 10% on Ni", "1.43: down, empty, 71% on W, 22% on Se, 8% on Ni"], "r²SCAN+rVV10 with spin–orbit coupling": ["0.07 (×2): filled", "0.15: filled", "0.21: filled", "0.37: filled", "0.71: empty", "0.75: empty", "0.87: empty"]}, "charge_correction_eV": 0.7, "nearest_atoms": ["Ni 0.00 0.00 0.00", "Se -1.72 -0.17 1.55", "Se -1.73 -0.17 -1.55", "Se 1.73 -0.16 1.55", "Se 1.73 -0.16 -1.55", "Se 0.01 3.11 -1.62", "Se 0.01 3.11 1.63", "W 1.80 -2.18 0.00", "W -1.80 -2.19 0.00", "Se 0.00 -3.10 -1.60", "W -3.49 0.86 0.00", "Se 0.00 -3.10 1.60", "W 3.51 0.86 0.00", "W -1.68 4.01 0.00", "W 1.69 4.03 0.00"], "next_states_found": [{"higher_by_eV": {"HSE06": 0.01}, "net_spin_μB": 3, "structure": "One Ni lies 0.86 Å sideways from a site of W, with 4 Se at 2.33 Å and 2 W at 2.86 Å. From it, that site's other neighbours are 2 Se at 3.45 and 3.47 Å."}, {"higher_by_eV": {"HSE06": 0.06}, "net_spin_μB": 3, "structure": "One Ni lies 0.29 Å along the normal and 0.49 Å sideways from a site of W, with 5 Se at 2.45 (×2), 2.55 (×2) and 2.59 Å and 2 W at 3.10 Å. From it, that site's other neighbours are 1 Se at 3.50 Å."}]}, {"charge": -2, "method": "HSE06", "net_spin_μB": 0, "structure": "One Ni lies 0.94 Å sideways from a site of W, with 4 Se at 2.33 Å and 2 W at 2.81 Å. From it, that site's other neighbours are 2 Se at 3.52 Å.", "largest_moments_μB": ["W -0.61", "W -0.61", "W 0.34", "W 0.33", "Ni 0.27", "W 0.23", "W 0.23"], "Bader_charges_e": ["Ni +0.38"], "one_electron_levels_in_the_gap_eV": {"HSE06": ["0.40: up, filled, 92% on Se, 7% on W", "0.47: up, filled, 58% on W, 30% on Se, 12% on Ni", "0.61: up, filled, 71% on W, 28% on Se", "0.20: down, filled, 92% on Se, 7% on W", "0.44: down, filled, 65% on W, 33% on Se", "0.54: down, filled, 68% on W, 30% on Se", "1.43: down, empty, 62% on W, 22% on Se, 16% on Ni"], "r²SCAN+rVV10 with spin–orbit coupling": ["0.15: filled", "0.26: filled", "0.33: filled", "0.36: filled", "0.49: filled", "0.52: filled", "0.89: empty"]}, "charge_correction_eV": 2.76, "nearest_atoms": ["Ni 0.00 0.00 0.00", "Se -1.73 -0.13 1.55", "Se 1.73 -0.13 1.55", "Se 1.73 -0.14 -1.55", "Se -1.73 -0.14 -1.55", "Se 0.00 3.13 1.61", "Se 0.00 3.13 -1.61", "W 1.80 -2.16 0.00", "W -1.80 -2.16 0.00", "Se 0.00 -3.07 1.60", "Se 0.00 -3.07 -1.60", "W 3.51 0.88 0.00", "W -3.51 0.88 0.00", "W -1.68 4.06 0.00", "W 1.68 4.06 0.00"], "next_states_found": [{"higher_by_eV": {"HSE06": 0.07}, "net_spin_μB": 2, "structure": "One Ni lies 0.92 Å sideways from a site of W, with 4 Se at 2.32 Å and 2 W at 2.83 Å. From it, that site's other neighbours are 2 Se at 3.48 Å."}, {"higher_by_eV": {"HSE06": 0.11}, "net_spin_μB": 4, "structure": "One Ni lies 0.28 Å along the normal and 0.53 Å sideways from a site of W, with 5 Se at 2.44 (×2), 2.53 (×2) and 2.65 Å and 2 W at 3.06 Å. From it, that site's other neighbours are 1 Se at 3.54 Å."}]}], "lowest_neutral_shapes_of_the_search": [{"method": "r²SCAN+rVV10, roughly, in the small cell", "above_the_lowest_eV": 0.0, "net_spin_μB": 2, "structure": "One Ni lies 0.24 Å along the normal and 0.64 Å sideways from a site of W, with 5 Se at 2.35 (×4) and 2.66 Å and 2 W at 2.97 Å. From it, that site's other neighbours are 1 Se at 3.59 Å."}, {"method": "r²SCAN+rVV10, roughly, in the small cell", "above_the_lowest_eV": 0.02, "net_spin_μB": 2, "structure": "One Ni lies 0.85 Å sideways from a site of W, with 4 Se at 2.34 Å and 2 W at 2.84 Å. From it, that site's other neighbours are 2 Se at 3.39 and 3.48 Å."}, {"method": "r²SCAN+rVV10, roughly, in the small cell", "above_the_lowest_eV": 0.16, "net_spin_μB": 4, "structure": "One Ni lies 0.78 Å sideways from a site of W, with 4 Se at 2.34 Å and 2 W at 2.89 Å. From it, that site's other neighbours are 2 Se at 3.16 Å."}, {"method": "r²SCAN+rVV10, roughly, in the small cell", "above_the_lowest_eV": 0.29, "net_spin_μB": 4, "structure": "One Ni lies 0.16 Å sideways from a site of W, with 6 Se at 2.54 (×4) and 2.63 (×2) Å and 2 W at 3.33 and 3.35 Å."}], "run_times": ["r²SCAN+rVV10 single point in our DFT code (48 atoms): 34 s on 4 vCPUs (Intel Xeon).", "r²SCAN+rVV10 rough relaxations of the search, up to eight in turn, in our DFT code, 26 runs (48 atoms): 114 to 1,603 s each on 4 vCPUs (AMD EPYC 9755).", "relaxations with a learned potential, and not DFT (48 atoms): 7 s on one shared H100.", "r²SCAN+rVV10 single point in our DFT code, 6 runs (108 atoms): 76 to 252 s each on 16 vCPUs (AMD EPYC 9755, Intel Xeon, Intel Xeon 6975P-C).", "r²SCAN+rVV10 relaxation in our DFT code, 22 runs (108 atoms): 182 to 465 s each on 16 vCPUs (AMD EPYC 9755).", "HSE06 single point in our DFT code (108 atoms): 291 s on 16 vCPUs (AMD EPYC 9755).", "HSE06 relaxation in our DFT code, 25 runs (108 atoms): 19 to 79 s each on one H100.", "HSE06 search for a lower electronic state in our DFT code, 7 runs (108 atoms): 56 to 116 s each on one H100.", "r²SCAN+rVV10 search for a lower electronic state in our DFT code, 5 runs (108 atoms): 1,079 to 1,825 s each on 16 vCPUs (AMD EPYC 9755).", "screened hybrid single point in our DFT code (108 atoms): 25 s on one H100.", "screened hybrid single point with a search for a lower electronic state in our DFT code, 4 runs (108 atoms): 132 to 141 s each on one H100.", "rev-vdW-DF2 single point in our DFT code (108 atoms): 64 s on 16 vCPUs (Intel Xeon).", "rev-vdW-DF2 relaxation with a search for a lower electronic state in our DFT code, 4 runs (108 atoms): 401 to 1,505 s each on 16 vCPUs (AMD EPYC 9755, Intel Xeon Platinum 8375C).", "r²SCAN+rVV10 spin–orbit single point in our DFT code (108 atoms): 15 s on one H100.", "r²SCAN+rVV10 spin–orbit single point with a search for a lower electronic state in our DFT code, 4 runs (108 atoms): 50 to 59 s each on one H100."]}